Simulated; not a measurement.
{"material": "amorphous SiO₂/largely crystalline HfO₂ with an oxide layer of 75% Pr and 25% Gd", "family": "dipole layers between amorphous silica and largely crystalline hafnia", "design": {"dopant": "Pr", "codopant": "Gd", "share": 25}, "added_cations_1e14_per_cm2": {"Gd": 1.81, "Pr": 5.44}, "method": "Learned potentials made this structure. NEP89 quenched the two films, and PET-MAD relaxed them, and then, with every mass set to 25 u, melted the middle of the stack at 5000 K, held it at 3200 K for 4.5 ps, cooled it to 1400 K in 9 ps and then to 100 K, and relaxed it. r²SCAN in VASP at 420 eV (PAW, Γ point, dipole correction) then relaxed it for up to 12 steps, towards 0.12 eV/Å. Atoms tagged 0 stayed where the potentials put them, and those tagged 2 moved as one body. A threshold shift is the vacuum step of a blank, which is the same stack with a layer of HfO₂, less this stack's. The learned potential is poor for open 4f shells, so it melted Y in place of Gd, and only the DFT relaxation tells the two apart. There Gd is trivalent, with its 4f electrons held in the core, so their levels are left out of the gap. The learned potential is poor for open 4f shells, so it melted La in place of Pr, and only the DFT relaxation tells the two apart. There Pr is trivalent, with its 4f electrons held in the core, so their levels are left out of the gap. Our DFT code has no PAW file of Eu, Gd or Yb with 4f in the core, so VASP calculated these cells. The undoped ones are our DFT code's.", "check_against_measurements": "This method missed its check: for six elements, differences between mean shifts were 0.32 V off, where 0.25 was allowed and predicting no change gives 0.44. That supports a large change's direction, and not its size. The other quantities are unchecked. Measured with Gd alone, in other stacks: about −0.35 V from a cap of unknown dose, though +0.11 V without the gate's silicon overlayer (Caraveo-Frescas et al., Applied Physics Letters, 2012). No measured shift was compared for Pr.", "limits": "There is no silicon channel, gate metal or fixed charge, and the layer was put at the interface by hand. The potentials have no explicit long-range electrostatics. PET-MAD's energies favour large dipoles more than r²SCAN's do, so it probably exaggerates differences between layers. The slab's free faces can set its gap. The melt's height is fixed by an assumed volume for each oxide, which the added thickness mostly repeats.", "note": "This is one small glass. Its step scatters from glass to glass by 0.6 to 1.2 V, depending on the layer, so only the mean of many is a prediction. A state's shares are of its weight inside VASP's PAW spheres, and another division would give other shares.", "caution": "Some of these results are doubtful; see the notes after them.", "zero_of_the_shifts": "The blank only adds HfO₂ to HfO₂, which should shift nothing, yet its vacuum step lies 0.26 ± 0.05 V from that of the stack with no layer, for an unknown cause. So the zero of these shifts is unsure by about that much, and those from the blank were mostly more negative than the measured ones.", "threshold_shift_of_all_cells_V": {"mean": -0.551, "standard_error": 0.065, "cells": 128, "mean_from_the_stack_with_no_layer": -0.287}, "r2SCAN": {"vacuum_step_hafnia_less_silica_eV": -0.47, "slab_gap_eV": 4.338, "highest_filled_state_shares": {"O": 0.94, "Si": 0.0, "Hf": 0.05, "Pr": 0.02, "Gd": 0.0}, "lowest_empty_state_shares": {"O": 0.37, "Si": 0.14, "Hf": 0.11, "Pr": 0.24, "Gd": 0.14}, "threshold_shift_V": -0.958, "largest_force_left_eV_per_angstrom": 0.062, "dopants": {"Gd": {"effective_coordination_number": 5.67, "oxygen_bond_angstrom": 2.342, "share_of_its_oxygens_on_Si": 0.73, "share_of_its_oxygens_on_Hf": 0.45}, "Pr": {"effective_coordination_number": 5.08, "oxygen_bond_angstrom": 2.388, "share_of_its_oxygens_on_Si": 0.39, "share_of_its_oxygens_on_Hf": 0.64}}, "Si_O_Si_bridges": 39, "oxygens_on_one_Si": 18, "O_O_bonds": 0}, "structure_from_the_learned_potentials": {"cell_angstrom": [10.5, 10.5, 30.0], "elements": "O Si Si Si O O O Si O O O Si Si O Si O Si Si Si O Si O O Si O O O Si Si O O O O O Si O O Si O O Si O O O O Si O O Si O O O O Si O Si O O O Si Si O O Si O O O O O O O O O O O O O O O Hf O O O Hf O O O Hf O O Hf O Hf O O O O Hf O O O Hf O O Hf O O Hf Hf Hf O O O Hf O Hf O O O O O Hf Hf Hf Hf O O O Hf Hf O O Hf O O O Hf Hf Hf O Hf O O O O Pr Pr Gd Gd O O O Pr O O O O Pr O O Pr O O Pr", "tags": "00111100000110111001000110100110001110100111110011010100111110001101111012212111111212121221211121122221122121122121221212122111122212221121222111111111111111111111", "positions_angstrom": [[3.377, 3.662, 6.172], [4.443, 4.417, 7.156], [7.011, 6.373, 9.326], [0.214, 7.585, 16.064], [4.335, 2.726, 13.729], [9.481, 2.715, 12.259], [4.053, 10.207, 8.62], [3.452, 9.07, 7.618], [10.32, 10.194, 5.985], [0.429, 7.787, 7.268], [9.6, 4.135, 7.483], [3.806, 7.399, 11.558], [4.75, 10.057, 10.121], [0.727, 4.237, 5.528], [5.39, 3.65, 12.974], [4.545, 3.945, 11.561], [1.934, 8.517, 13.698], [1.226, 7.245, 8.617], [0.24, 4.218, 8.602], [3.344, 0.948, 15.615], [5.361, 7.169, 7.1], [0.87, 9.965, 8.44], [9.397, 2.346, 5.494], [9.496, 7.61, 10.942], [0.456, 1.223, 10.464], [4.699, 8.564, 6.713], [6.9, 3.244, 12.533], [9.644, 3.925, 5.896], [10.428, 0.563, 9.115], [5.757, 4.883, 14.064], [8.962, 10.339, 9.349], [4.219, 6.012, 7.033], [7.773, 5.666, 8.127], [6.551, 6.678, 6.108], [0.255, 2.636, 11.258], [6.394, 9.771, 10.111], [10.414, 3.755, 10.11], [0.819, 9.331, 6.94], [9.827, 6.636, 12.165], [2.749, 7.837, 8.455], [1.814, 3.294, 6.374], [8.133, 7.05, 10.214], [9.751, 6.293, 16.049], [4.053, 8.69, 10.684], [8.809, 9.066, 11.506], [4.825, 5.33, 15.379], [6.019, 4.172, 6.763], [0.948, 5.666, 8.713], [7.922, 10.142, 10.56], [4.292, 0.747, 11.068], [9.992, 1.498, 7.862], [0.265, 4.752, 14.25], [1.41, 1.772, 5.964], [4.573, 4.761, 10.139], [2.364, 9.515, 6.489], [7.235, 5.285, 6.618], [3.602, 6.041, 10.616], [1.625, 2.84, 12.079], [0.302, 7.774, 9.939], [8.01, 2.048, 12.556], [4.875, 0.427, 15.472], [4.112, 3.984, 8.68], [5.928, 7.349, 8.628], [10.37, 1.303, 6.28], [6.113, 5.262, 10.091], [5.879, 1.597, 15.945], [1.483, 3.366, 7.972], [2.364, 7.5, 12.41], [3.178, 8.389, 14.724], [7.758, 1.046, 11.321], [3.293, 5.017, 14.958], [8.346, 4.826, 5.502], [1.676, 6.788, 20.762], [3.387, 5.267, 22.688], [10.386, 0.016, 22.685], [0.686, 9.165, 19.407], [6.886, 7.794, 22.498], [8.851, 0.816, 16.308], [5.467, 9.152, 20.0], [3.545, 8.055, 16.798], [8.562, 6.414, 20.886], [1.326, 3.815, 20.144], [5.059, 4.585, 16.815], [10.387, 3.793, 24.074], [1.591, 4.667, 17.308], [8.635, 2.499, 24.445], [1.702, 1.284, 20.869], [1.636, 1.129, 22.968], [1.613, 10.013, 13.248], [5.135, 7.751, 24.453], [3.387, 3.791, 24.07], [7.461, 8.183, 14.246], [5.138, 1.128, 22.968], [8.956, 3.887, 17.633], [5.246, 6.451, 20.774], [8.818, 3.674, 20.405], [3.385, 2.54, 22.484], [10.404, 2.386, 20.374], [5.089, 1.738, 20.711], [1.64, 4.939, 24.504], [3.386, 0.013, 22.682], [8.636, 6.385, 22.985], [1.636, 2.499, 24.438], [7.31, 1.689, 18.424], [5.518, 8.412, 14.268], [8.637, 10.196, 24.502], [10.387, 5.269, 22.692], [7.016, 2.402, 20.275], [10.385, 9.048, 24.08], [10.298, 7.718, 20.355], [3.183, 9.522, 17.984], [5.136, 2.498, 24.44], [10.379, 2.544, 22.486], [5.211, 5.546, 18.928], [5.137, 4.938, 24.503], [10.432, 4.109, 16.189], [10.377, 7.795, 22.499], [8.634, 7.752, 24.46], [10.33, 6.166, 18.98], [6.885, 2.542, 22.485], [8.547, 8.824, 20.159], [8.636, 1.132, 22.97], [6.809, 7.841, 20.412], [5.138, 6.38, 22.981], [6.888, 3.791, 24.073], [8.631, 1.184, 20.826], [5.179, 9.434, 16.139], [6.981, 6.64, 18.691], [8.488, 5.179, 19.148], [3.386, 9.047, 24.077], [6.888, 5.267, 22.69], [1.638, 10.194, 24.498], [3.226, 2.528, 20.224], [5.135, 10.194, 24.499], [1.634, 7.752, 24.452], [8.638, 4.94, 24.506], [7.689, 2.337, 16.458], [1.843, 5.461, 19.112], [6.886, 9.046, 24.079], [3.665, 4.397, 19.526], [1.636, 6.381, 22.982], [6.887, 0.014, 22.685], [3.384, 7.792, 22.496], [2.99, 1.957, 18.345], [1.627, 7.487, 16.8], [8.792, 10.335, 18.524], [3.249, 8.828, 20.233], [3.152, 3.114, 16.47], [3.19, 1.084, 12.846], [5.125, 6.901, 15.685], [3.603, 6.799, 18.427], [0.59, 7.881, 14.416], [8.586, 5.705, 13.94], [1.073, 2.486, 15.973], [7.974, 1.22, 13.901], [6.563, 4.156, 19.402], [10.423, 1.443, 18.659], [1.442, 0.4, 17.318], [5.03, 10.394, 13.88], [8.497, 3.736, 15.194], [1.953, 5.008, 13.024], [4.955, 7.294, 12.675], [9.974, 8.968, 16.49], [9.11, 9.856, 14.41]]}, "structure_after_r2SCAN": {"cell_angstrom": [10.5, 10.5, 30.0], "elements": "O Si Si Si O O O Si O O O Si Si O Si O Si Si Si O Si O O Si O O O Si Si O O O O O Si O O Si O O Si O O O O Si O O Si O O O O Si O Si O O O Si Si O O Si O O O O O O O O O O O O O O O Hf O O O Hf O O O Hf O O Hf O Hf O O O O Hf O O O Hf O O Hf O O Hf Hf Hf O O O Hf O Hf O O O O O Hf Hf Hf Hf O O O Hf Hf O O Hf O O O Hf Hf Hf O Hf O O O O Pr Pr Gd Gd O O O Pr O O O O Pr O O Pr O O Pr", "tags": "00111100000110111001000110100110001110100111110011010100111110001101111012212111111212121221211121122221122121122121221212122111122212221121222111111111111111111111", "positions_angstrom": [[3.377, 3.662, 6.172], [4.443, 4.417, 7.156], [7.013, 6.371, 9.328], [0.358, 7.314, 15.934], [4.324, 2.666, 13.688], [9.474, 2.69, 12.24], [4.053, 10.207, 8.62], [3.452, 9.07, 7.618], [10.32, 10.194, 5.985], [0.429, 7.787, 7.268], [9.6, 4.135, 7.483], [3.892, 7.358, 11.469], [4.778, 10.064, 10.108], [0.727, 4.237, 5.528], [5.404, 3.522, 12.871], [4.524, 3.899, 11.511], [2.0, 8.358, 13.619], [1.226, 7.245, 8.617], [0.24, 4.218, 8.602], [3.455, 0.668, 15.315], [5.361, 7.169, 7.1], [0.87, 9.965, 8.44], [9.397, 2.346, 5.494], [9.51, 7.58, 10.924], [0.419, 1.194, 10.484], [4.699, 8.564, 6.713], [6.849, 3.008, 12.409], [9.644, 3.925, 5.896], [10.428, 0.563, 9.115], [5.892, 4.768, 13.874], [8.996, 10.236, 9.254], [4.219, 6.012, 7.033], [7.773, 5.666, 8.127], [6.551, 6.678, 6.108], [0.248, 2.628, 11.252], [6.412, 9.738, 10.074], [10.404, 3.736, 10.096], [0.819, 9.331, 6.94], [9.841, 6.569, 12.107], [2.749, 7.837, 8.455], [1.814, 3.294, 6.374], [8.136, 7.067, 10.19], [9.811, 6.087, 15.936], [4.077, 8.701, 10.67], [8.849, 9.055, 11.473], [4.959, 5.207, 15.174], [6.019, 4.172, 6.763], [0.948, 5.666, 8.713], [7.956, 10.094, 10.473], [4.32, 0.757, 11.052], [9.992, 1.498, 7.862], [0.341, 4.583, 14.096], [1.41, 1.772, 5.964], [4.6, 4.732, 10.11], [2.364, 9.515, 6.489], [7.235, 5.285, 6.618], [3.639, 6.021, 10.523], [1.65, 2.821, 12.018], [0.318, 7.77, 9.933], [8.042, 1.915, 12.46], [5.021, 0.21, 15.254], [4.112, 3.984, 8.68], [5.928, 7.349, 8.628], [10.37, 1.303, 6.28], [6.14, 5.239, 10.092], [5.92, 1.457, 15.743], [1.483, 3.366, 7.972], [2.45, 7.418, 12.304], [3.275, 8.289, 14.602], [7.867, 1.053, 11.112], [3.416, 5.016, 14.742], [8.346, 4.826, 5.502], [1.848, 6.353, 20.463], [3.561, 4.826, 22.356], [10.56, -0.425, 22.353], [0.956, 8.75, 19.228], [7.06, 7.353, 22.165], [8.966, 0.522, 16.039], [5.63, 8.748, 19.735], [3.693, 7.76, 16.599], [8.725, 5.998, 20.58], [1.499, 3.421, 19.824], [5.205, 4.382, 16.551], [10.561, 3.352, 23.741], [1.723, 4.301, 17.009], [8.809, 2.058, 24.113], [1.879, 0.901, 20.548], [1.811, 0.688, 22.635], [1.511, 9.842, 13.245], [5.31, 7.31, 24.121], [3.561, 3.35, 23.738], [7.664, 7.985, 14.101], [5.312, 0.687, 22.635], [9.119, 3.494, 17.358], [5.435, 6.039, 20.485], [8.985, 3.276, 20.09], [3.559, 2.099, 22.152], [10.58, 2.006, 20.072], [5.258, 1.375, 20.39], [1.814, 4.498, 24.172], [3.561, -0.428, 22.35], [8.811, 5.944, 22.652], [1.81, 2.058, 24.106], [7.435, 1.326, 18.128], [5.736, 8.262, 14.11], [8.811, 9.754, 24.169], [10.562, 4.828, 22.36], [7.181, 2.035, 19.972], [10.56, 8.607, 23.748], [10.464, 7.316, 20.048], [3.341, 9.216, 17.744], [5.311, 2.057, 24.107], [10.553, 2.103, 22.154], [5.374, 5.175, 18.659], [5.311, 4.497, 24.171], [10.581, 3.743, 15.914], [10.552, 7.354, 22.166], [8.808, 7.311, 24.127], [10.499, 5.761, 18.697], [7.059, 2.101, 22.153], [8.728, 8.359, 19.733], [8.81, 0.691, 22.638], [6.975, 7.455, 20.099], [5.313, 5.939, 22.649], [7.062, 3.35, 23.74], [8.801, 0.781, 20.489], [5.362, 9.249, 15.945], [7.135, 6.24, 18.394], [8.644, 4.8, 18.864], [3.561, 8.606, 23.744], [7.063, 4.826, 22.357], [1.812, 9.753, 24.166], [3.394, 2.144, 19.914], [5.31, 9.753, 24.167], [1.808, 7.311, 24.119], [8.813, 4.499, 24.173], [7.816, 2.048, 16.207], [2.009, 5.077, 18.822], [7.061, 8.605, 23.747], [3.828, 4.002, 19.18], [1.811, 5.94, 22.649], [7.062, -0.427, 22.353], [3.558, 7.351, 22.164], [3.149, 1.615, 18.031], [1.791, 7.13, 16.619], [8.933, 10.039, 18.242], [3.358, 8.394, 19.962], [3.36, 2.846, 16.197], [3.13, 0.995, 12.833], [5.316, 6.756, 15.497], [3.77, 6.466, 18.196], [0.721, 7.574, 14.284], [8.678, 5.567, 13.907], [1.224, 2.159, 15.596], [8.035, 0.953, 13.71], [6.727, 3.773, 19.089], [10.598, 1.07, 18.36], [1.641, 0.096, 17.022], [5.21, 10.202, 13.668], [8.586, 3.47, 14.965], [2.052, 4.99, 12.893], [5.083, 7.192, 12.527], [10.23, 8.773, 16.321], [9.343, 9.647, 14.183]]}, "notes_on_the_results": {"known_limit": "Where our DFT code holds a lanthanide's 4f shell in the core, it uses pslibrary's PAW files with an added f projector. That projector was set by agreement with VASP, so a repeat in VASP isn't wholly independent. "}, "run_times": ["melt and quench of 2 cells with the learned potential PET-MAD, 64 runs (164 atoms): 1,934 to 5,823 s each on 4 vCPUs (AMD EPYC, Intel Xeon).", "r²SCAN relaxation in VASP, 128 runs (164 atoms): 898 to 4,539 s each on 16 vCPUs (AMD EPYC, Intel Xeon).", "HSE06 single point in VASP, 4 runs (164 atoms): 1,324 to 2,390 s each on 16 vCPUs (AMD EPYC, Intel Xeon)."]}